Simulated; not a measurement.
{"formula": "CoIrCuSi", "space_group": "F-43m", "property": "orbital make-up of the electronic states", "method": {"name": "r²SCAN, with Löwdin's projections of the states", "program": "our DFT code", "known_error": "In our tests on 61 crystals, our DFT code and VASP agreed within 0.05 eV on a centre and 1 point on a share nine times in ten, but another choice of orbitals often changes a share by 10 to 60% of itself, and typically moves a centre by 0.1 eV, or by 0.3 for an early metal's d and 0.7 for a metal's p."}, "notes": ["Our DFT code projects the states on free atoms' orbitals, made orthogonal by Löwdin's method, and our own script averages over energy, so counts and shares are approximate.", "A shell's centre is the mean energy of the middle 80% of its filled states, over all its element's atoms, and its marks are the means around their 10% and 90% points. Its count includes its share of the bonds, so a formally empty shell has one too.", "Energies are from the Fermi level, and states are counted down to −12 eV, or −17 for Si 3p. A shell may have gaps between its marks, so its centre is a mean and needn't be a level. Weight in a distant band can pull a mark far out, and the centre too.", "Densities of states are of both spins, and are converged to about 5%, except beside narrow peaks and in dips. Those at the Fermi level are averaged over about 0.1 eV, so beside a steep edge they take in its tail.", "The rest of the states lies in shells that aren't named, such as most elements' outer s, or in no orbital, as between the atoms. Most metals' empty p shells aren't projected on, so their neighbours' counts and shares take in part of that weight.", "These states are calculated without spin–orbit coupling, which would split Ir 5d.", "The remaining notes are on the crystal's structure and ground state.", "r²SCAN puts the magnetic metals Cr, Fe and Co too low in energy beside many of their compounds, so one that has been made can seem unstable, most of all where that element is among its competing phases.", "r²SCAN can give a metal moments that are too large, or that the real one lacks, and can choose the wrong order."], "values": {"filled_shells": {"Co 3d": {"electrons_per_atom": 7.9, "centre_eV": -2.29, "lower_mark_eV": -4.8, "upper_mark_eV": -0.8}, "Ir 5d": {"electrons_per_atom": 8.2, "centre_eV": -3.77, "lower_mark_eV": -6.5, "upper_mark_eV": -1.2}, "Cu 3d": {"electrons_per_atom": 9.7, "centre_eV": -3.26, "lower_mark_eV": -5.1, "upper_mark_eV": -1.5}, "Si 3p": {"electrons_per_atom": 3.0, "centre_eV": -5.3, "lower_mark_eV": -7.7, "upper_mark_eV": -1.7}}, "states_at_the_fermi_level_per_eV_per_atom": 0.27, "mean_states_per_eV_per_atom_in_ranges_from_the_fermi_level": {"−1.5 to 0 eV": 0.82, "−0.3 to 0 eV": 0.31, "0 to 0.3 eV": 0.26, "0 to 1.5 eV": 0.41}, "shares_at_the_fermi_level_percent": {"Co 3d": 36, "Ir 5d": 23, "Cu 3d": 14, "Si 3p": 12, "the rest": 15}, "states_at_the_fermi_level_per_eV_per_atom_of_its_element": {"Co 3d": 0.38, "Ir 5d": 0.25, "Cu 3d": 0.14, "Si 3p": 0.13}}, "structure": {"cell": {"a": 5.76}, "sites": [["Co", "4a", 0, 0, 0], ["Ir", "4b", 0.5, 0.5, 0.5], ["Cu", "4c", 0.25, 0.25, 0.25], ["Si", "4d", 0.75, 0.75, 0.75]], "relaxed_in": "r²SCAN", "starting_structure": "a calculated one from the Open Quantum Materials Database"}, "ground_state": {"method": "r²SCAN", "program": "our DFT code", "energy_above_hull_meV_per_atom": 89, "magnetic_order": "antiferromagnetic"}, "notes_on_the_results": {"notes": ["Within 1.5 eV of the Fermi level the density of states, per eV and atom and averaged over about 0.1 eV, is highest (1.28) at −1.00 eV. Within 1.5 eV of the Fermi level it is lowest (0.18) at +1.45 eV."]}, "run_times": {"this_property": ["Our DFT code, r²SCAN single point with density of states (8 atoms, 10×10×10 k-mesh, 19×19×19 k-mesh for the density of states, spin-polarised): 1.8 min on 16 vCPUs (Intel Xeon)."]}}